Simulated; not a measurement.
{"formula": "Rb2AuBr", "space_group": "Cmcm", "property": "electric field gradients and quadrupole couplings", "method": {"name": "r²SCAN+rVV10", "program": "dft", "known_error": "These runs use's own PAW data, which differ from the ground state's."}, "notes": ["The gradients are for atoms at rest. Vzz is the tensor's principal value of largest size. A coupling is the size of eQVzz/h, for the isotope's tabulated quadrupole moment Q (Stone, IAEA, INDC(NDS)-0833, 2021). A site's number counts its element's sites in the structure's order.", "Spin–orbit coupling is left out, which can move the gradients at and beside Au. In our tests it moved some heavy elements' by next to nothing, and Bi's in Bi₂Se₃ by over half."], "caution": "Some of these results are doubtful; see the notes after them.", "structure": {"cell": {"a": 4.798, "b": 26.114, "c": 4.812}, "sites": [["Rb", "4c", 0, 0.0625, 0.25], ["Rb", "4c", 0, 0.3204, 0.25], ["Au", "4c", 0, 0.4671, 0.25], ["Br", "4c", 0, 0.1896, 0.25]], "relaxed_in": "r²SCAN+rVV10", "starting_structure": "a calculated one from the Alexandria database"}, "values": {"sites": {"Rb1": {"Vzz_1e21_V_per_m2": -2.36, "asymmetry": 0.51, "isotope": "87Rb", "quadrupole_coupling_size_MHz": 7.63, "highest_NQR_line_MHz": 3.97}, "Rb2": {"Vzz_1e21_V_per_m2": 0.82, "asymmetry": 0.2, "isotope": "87Rb", "quadrupole_coupling_size_MHz": 2.66, "highest_NQR_line_MHz": 1.34}, "Au": {"Vzz_1e21_V_per_m2": 19.2, "asymmetry": 0.29, "Vzz_axis": "along a", "isotope": "197Au", "quadrupole_coupling_size_MHz": 254, "highest_NQR_line_MHz": 129}, "Br": {"Vzz_1e21_V_per_m2": 0.33, "asymmetry": 0.81, "isotope": "79Br", "quadrupole_coupling_size_MHz": 2.46, "highest_NQR_line_MHz": 1.36}}}, "ground_state": {"method": "r²SCAN+rVV10", "program": "dft", "energy_above_hull_meV_per_atom": 18, "magnetic_order": "none"}, "notes_on_the_results": {"notes": ["By Löwdin's projections in the DFT code, Au's d orbitals hold 9.92 electrons, and dxy + dx²−y² − (dxz + dyz)/2 − dz² is −0.01, with z along the axis of Vzz. These counts move charge from anions to cations, so they compare only between sites with like neighbours, and to about 0.03 electron. A positive imbalance makes Vzz more positive, but uneven p orbitals, which aren't counted, often outweigh it.", "The gradient at Au is less sure than the known error says. Those of linear gold(I) were 11 to 38% too small, and those of square-planar gold(III) up to 1.9 mm/s off, most of all where the measured one is near zero.", "Where the asymmetry is near 1, Vzz's sign and axis say little.", "The remaining notes are on the crystal's structure and ground state.", "In our tests on compounds of Rh, Ir, Pd, Pt or Au with oxygen or a halogen, so narrow a gap in r²SCAN+rVV10 was typically 45 to 65% narrower than HSE06's, which may itself be too wide."]}, "run_times": {"this_property": ["r²SCAN+rVV10 single point with electric field gradients (8 atoms, 160 k-points): 20 s on 4 vCPUs (Intel Xeon).", "r²SCAN+rVV10 single point (8 atoms, 160 k-points): 29 s on 4 vCPUs (Intel Xeon).", "Together these used 3.3 vCPU-minutes."]}}